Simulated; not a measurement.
{"formula": "Cu2GaTe3", "space_group": "Cc", "property": "plasma frequency and Fermi velocity", "method": {"name": "r²SCAN+rVV10", "program": "The DFT code and BoltzTraP2 26.3.1", "known_error": "In our tests on 28 metals, its plasma frequencies missed the measured ones by 13% in the median and were mostly too high, most of all in the magnets Fe and FeSn, at 1.7 and 2.6 times the measured."}, "notes": ["BoltzTraP2 interpolated the bands from 595 irreducible k-points. The sums over the Fermi surface are at 300 K, without spin–orbit coupling. The plasma frequency is Drude's, unscreened. All electrons are taken to have one mean free path λ, which isn't calculated. Correlations that make electrons heavier are left out."], "values": {"plasma_frequency_eV": 3.02, "rms_fermi_velocity_1e5_m_per_s": 4.8, "resistivity_times_mean_free_path_1e-16_ohm_m2": 27.9, "lowest_plasma_frequency_eV": 2.69, "highest_plasma_frequency_eV": 3.4, "resistivity_times_mean_free_path_along_best_axis_1e-16_ohm_m2": 22.1, "resistivity_times_mean_free_path_along_worst_axis_1e-16_ohm_m2": 35.0}, "structure": {"cell": {"a": 7.288, "b": 12.584, "c": 7.222, "beta": 109.46}, "sites": [["Cu", "4a", 0, 0.0826, 0], ["Cu", "4a", 0.0073, 0.25, 0.5014], ["Ga", "4a", 0.0123, 0.4131, 0.0113], ["Te", "4a", 0.372, 0.0873, 0.1216], ["Te", "4a", 0.3756, 0.2563, 0.6301], ["Te", "4a", 0.3919, 0.4158, 0.1293]], "relaxed_in": "r²SCAN+rVV10", "starting_structure": "a calculated one from the Alexandria database"}, "ground_state": {"method": "r²SCAN+rVV10", "program": "dft", "energy_above_hull_meV_per_atom": 0, "magnetic_order": "none"}, "notes_on_the_results": {"notes": ["The plasma frequency is 3.40 eV at 13° from c, 2.94 at 13° from the normal to the bc plane and 2.69 along b, with a root mean square of 3.02. On their own k-mesh, these sums have 0.40 states per eV and atom at the Fermi level.", "The resistivity times λ is 22.1 × 10⁻¹⁶ Ω m² at 14° from c, 29.8 at 14° from the normal to the bc plane and 35.0 along b, with a harmonic mean of 27.9."]}, "run_times": {"this_property": ["r²SCAN+rVV10 single point with band energies, 5 runs (12 atoms, 160 k-points): from 30 s (bands at 88 k-points) to 82 s (bands at 595 k-points) on 16 vCPUs (AMD EPYC), summing to 4.8 min.", "BoltzTraP2, band interpolation and Boltzmann transport, 3 runs (12 atoms, 5 bands): from 4 s (88 irreducible k-points) to 6 s (595 irreducible k-points) on 4 vCPUs (AMD EPYC), summing to 14 s.", "Together these used 77 vCPU-minutes."]}}